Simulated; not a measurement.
{"formula": "Mg12In3Sn", "space_group": "P4/mmm", "property": "optical response and colour of a metal", "method": {"name": "r²SCAN", "program": "dft", "known_error": "In our tests on 21 metals, its reflectance near 633 nm missed the measured one by 4 percentage points in the median, but by 19 to 28 in copper, TiN and AuAl₂, and in an earlier test by 38 in VN."}, "notes": ["The spectrum is that of independent particles, without local fields or spin–orbit coupling. The free electrons' damping isn't calculated, but taken as 0.1 eV. The transitions between bands are smeared by 0.1 eV, and their lifetimes, which would smooth peaks and dips, are left out.", "A reflectance is a flat surface's at normal incidence, and the colour is that of its mirror reflection in daylight. They and ε are means over polarisations. The film is free-standing and has that mean ε, and the sunlight is AM1.5G. The sphere is far smaller than the wavelength, and a value for a range is a mean over photon energy.", "The lowest plasmon is taken as the first energy at which ε₁ rises through zero with an ε₂ under 2, or under 5 if that zero is sharp. The strongest peak of energy loss can lie far higher. Over 8 eV ε₁ often grazes zero, so the plasmon can be many eV wide, and another zero could have counted. Its energy hasn't been tested against measurement."], "structure": {"cell": {"a": 4.456, "c": 17.894}, "sites": [["Mg", "1a", 0, 0, 0], ["Mg", "1b", 0, 0, 0.5], ["Mg", "2g", 0, 0, 0.2502], ["Mg", "4i", 0, 0.5, 0.1252], ["Mg", "4i", 0, 0.5, 0.3743], ["In", "1c", 0.5, 0.5, 0], ["In", "2h", 0.5, 0.5, 0.2495], ["Sn", "1d", 0.5, 0.5, 0.5]], "relaxed_in": "r²SCAN", "starting_structure": "a calculated one from the Alexandria database"}, "values": {"unscreened_plasma_energy_of_free_electrons_eV": 7.01, "least_unscreened_plasma_energy_over_polarisations_eV": 6.59, "polarisation_of_plasmon_and_onset": "none, as they are those of the mean ε", "lowest_plasmon_eV": 11.65, "interband_onset_eV": null, "reflectance_percent": {"450 nm": 80, "550 nm": 79, "633 nm": 80, "650 nm": 80}, "permittivity_at_633_nm": {"ε1": -26, "ε2": 22}, "interband_ε2": {"0.5 eV": 58, "0.75 eV": 23, "1 eV": 42, "1.25 eV": 53, "1.5 eV": 36, "2 eV": 21, "3 eV": 7.9, "5 eV": 1.2}, "plasmonic_quality_−ε1/ε2_at_633_nm": 1.2, "colour_CIELAB": {"L*": 91, "a*": 1, "b*": 0, "C*": 1}, "sunlight_absorbed_by_an_opaque_piece_percent": 19, "daylight_through_a_10_nm_film_percent": 17, "width_of_hyperbolic_range_eV": 0.0, "absorption_of_a_small_sphere_in_water_um2_per_um3": {"400 to 700 nm": 8.0, "700 to 1350 nm": 2.3}, "mean_interband_ε2_from_800_to_2500_nm": 40}, "ground_state": {"method": "r²SCAN", "program": "dft", "energy_above_hull_meV_per_atom": 14, "magnetic_order": "none"}, "notes_on_the_results": {"notes": ["The free electrons' plasma energy is 7.01 eV (7.2 across c and 6.6 along c). With the transitions between bands, the lowest plasmon lies at 11.65 eV, where the mean ε₁ rises through zero and ε₂, with the free electrons' part, is 0.09.", "Up to 8 eV, the mean ε₂ of the transitions between bands has a local peak of 54 at 1.2 eV. It is already over 1 at 0.3 eV, the lowest energy that is looked at, so no onset is given. A clear window, in which it stays under 1 just above the plasmon, is looked for only where the plasmon lies under 5 eV.", "At 633 nm, depending on the polarisation, it reflects 79% across c and 82% along c, a contrast of 3 points.", "The absorption of a small sphere of it in water has no strong, clear peak between 0.5 and 5 eV, but rises to 137 μm² per μm³ by 5 eV. The sphere's plasmon needs ε₁ near −3.5 and a small ε₂."]}, "run_times": {"this_property": ["r²SCAN single point with independent-particle optics (16 atoms, 196 k-points, 98-point k-mesh for the optics, 192 bands, k·p interpolation between the k-points): 2.8 min on 4 vCPUs (AMD EPYC)."]}}